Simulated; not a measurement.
{"formula": "HfCoNiAl", "space_group": "F-43m", "property": "plasma frequency and Fermi velocity", "method": {"name": "r²SCAN", "program": "The DFT code and BoltzTraP2 26.3.1", "known_error": "In our tests on 28 metals, its plasma frequencies missed the measured ones by 13% in the median and were mostly too high, most of all in the magnets Fe and FeSn, at 1.7 and 2.6 times the measured."}, "notes": ["BoltzTraP2 interpolated the bands from 120 irreducible k-points. The sums over the Fermi surface are at 300 K, without spin–orbit coupling. The plasma frequency is Drude's, unscreened. All electrons are taken to have one mean free path λ, which isn't calculated. Correlations that make electrons heavier are left out.", "These are the figures of the magnetic order that is given, and can change much with that order.", "The remaining notes are on the crystal's structure and ground state.", "r²SCAN puts the magnetic metals Cr, Fe and Co too low in energy beside many of their compounds, so one that has been made can seem unstable, most of all where that element is among its competing phases.", "r²SCAN can give a metal moments that are too large, or that the real one lacks, and can choose the wrong order."], "structure": {"cell": {"a": 6.059}, "sites": [["Hf", "4a", 0, 0, 0], ["Co", "4c", 0.25, 0.25, 0.25], ["Ni", "4d", 0.75, 0.75, 0.75], ["Al", "4b", 0.5, 0.5, 0.5]], "relaxed_in": "r²SCAN", "starting_structure": "a calculated one from the Open Quantum Materials Database"}, "values": {"plasma_frequency_eV": 3.49, "rms_fermi_velocity_1e5_m_per_s": 5.76, "resistivity_times_mean_free_path_1e-16_ohm_m2": 25.0, "spin_polarisation_of_current_percent": 99}, "ground_state": {"method": "r²SCAN", "program": "dft", "energy_above_hull_meV_per_atom": 3, "magnetic_order": "ferromagnetic"}, "notes_on_the_results": {"notes": ["The mean plasma frequency is 3.48 eV for the majority spin and 0.27 eV for the minority spin, which add in squares. In these sums the two spins have 0.17 and 0.02 states per eV and atom, with root-mean-square velocities of 6.12 and 1.30 × 10⁵ m/s. With one relaxation time, the current's spin polarisation is 99%, in favour of the majority spin."]}, "run_times": {"this_property": ["r²SCAN single point with band energies, 3 runs (4 atoms, 16×16×16 k-mesh, spin-polarised): from 19 s (bands at 56 k-points) to 43 s (bands at 320 k-points) on 4 vCPUs (AMD EPYC), summing to 85 s.", "BoltzTraP2, band interpolation and Boltzmann transport, 2 runs (4 atoms, 5 bands): 10 s (56 irreducible k-points) and 12 s (120 irreducible k-points) on 4 vCPUs (AMD EPYC).", "Together these used 7.1 vCPU-minutes."]}}